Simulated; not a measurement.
{"formula": "Y2PdPtAl4", "space_group": "Amm2", "property": "optical response and colour of a metal", "method": {"name": "r²SCAN", "program": "dft", "known_error": "In our tests on 21 metals, its reflectance near 633 nm missed the measured one by 4 percentage points in the median, but by 19 to 28 in copper, TiN and AuAl₂, and in an earlier test by 38 in VN."}, "notes": ["The spectrum is that of independent particles, without local fields or spin–orbit coupling. The free electrons' damping isn't calculated, but taken as 0.1 eV. The transitions between bands are smeared by 0.1 eV, and their lifetimes, which would smooth peaks and dips, are left out.", "A reflectance is a flat surface's at normal incidence, and the colour is that of its mirror reflection in daylight. They and ε are means over polarisations. The film is free-standing and has that mean ε, and the sunlight is AM1.5G. The sphere is far smaller than the wavelength, and a value for a range is a mean over photon energy.", "The lowest plasmon is taken as the first energy at which ε₁ rises through zero with an ε₂ under 2, or under 5 if that zero is sharp. The strongest peak of energy loss can lie far higher. Over 8 eV ε₁ often grazes zero, so the plasmon can be many eV wide, and another zero could have counted. Its energy hasn't been tested against measurement."], "structure": {"cell": {"a": 6.931, "b": 4.242, "c": 10.356}, "sites": [["Y", "2a", 0, 0, 0], ["Y", "2b", 0.5, 0, 0.1364], ["Pd", "2a", 0, 0, 0.2796], ["Pt", "2b", 0.5, 0, 0.8561], ["Al", "4c", 0.1962, 0, 0.7158], ["Al", "4c", 0.3042, 0, 0.419]], "relaxed_in": "r²SCAN", "starting_structure": "a calculated one from the Open Quantum Materials Database"}, "values": {"unscreened_plasma_energy_of_free_electrons_eV": 3.9, "least_unscreened_plasma_energy_over_polarisations_eV": 2.85, "polarisation_of_plasmon_and_onset": "along b", "lowest_plasmon_eV": 15.25, "interband_onset_eV": null, "reflectance_percent": {"450 nm": 52, "550 nm": 54, "633 nm": 58, "650 nm": 59}, "permittivity_at_633_nm": {"ε1": -3.3, "ε2": 22}, "interband_ε2": {"0.5 eV": 36, "0.75 eV": 29, "1 eV": 19, "1.25 eV": 17, "1.5 eV": 27, "2 eV": 20, "3 eV": 10, "5 eV": 8.9}, "plasmonic_quality_−ε1/ε2_at_633_nm": 0.15, "colour_CIELAB": {"L*": 79, "a*": 1, "b*": 3, "C*": 3}, "sunlight_absorbed_by_an_opaque_piece_percent": 44, "daylight_through_a_10_nm_film_percent": 25, "width_of_hyperbolic_range_eV": 0.0, "absorption_of_a_small_sphere_in_water_um2_per_um3": {"400 to 700 nm": 18, "700 to 1350 nm": 5.3}, "mean_interband_ε2_from_800_to_2500_nm": 24}, "ground_state": {"method": "r²SCAN", "program": "dft", "energy_above_hull_meV_per_atom": 1, "magnetic_order": "none"}, "notes_on_the_results": {"notes": ["The free electrons' plasma energy is 3.90 eV (2.9 along a, 4.9 along b and 3.7 along c). The plasmon is given for light polarised along b, where the crystal conducts best. That polarisation's ε₁ first rises through zero at 1.33 eV, but with an ε₂ of 13 that is too damped to count as a plasmon. The lowest zero that is sharp, or has little loss, is the plasmon at 15.25 eV.", "Up to 8 eV, the mean ε₂ of the transitions between bands has a local peak of 29 at 1.6 eV. For light polarised along b, the ε₂ of the transitions between bands is already over 1 at 0.3 eV, the lowest energy that is looked at, so no onset is given. A clear window, in which it stays under 1 just above the plasmon, is looked for only where the plasmon lies under 5 eV.", "The absorption of a small sphere of it in water has no strong, clear peak between 0.5 and 5 eV, but rises to 53 μm² per μm³ by 5 eV. The sphere's plasmon needs ε₁ near −3.5 and a small ε₂.", "From 2.97 eV to 6.22 eV, ε₁ is negative for one polarisation and positive for another, and that is the widest of several such stretches. But to count as hyperbolic it has to be larger in size than ε₂ in both, and no such range is 0.05 eV wide. Within that stretch it comes nearest at 4.16 eV, where ε is −3.6 + 8.6i along a, 3.9 + 9.4i along b and −0.66 + 7.2i along c."]}, "run_times": {"this_property": ["r²SCAN single point with independent-particle optics (8 atoms, 480 k-points, 65 empty bands, k·p interpolation between the k-points): 21 min on 4 vCPUs (AMD EPYC)."]}}